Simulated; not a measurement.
{"formula": "La2AgAu3In4", "space_group": "P-4m2", "property": "Mössbauer parameters", "of": {"nucleus": "197Au"}, "method": {"name": "r²SCAN", "program": "dft", "known_error": "Those of linear gold(I) were 11 to 38% too small, and those of square-planar gold(III) up to 1.9 mm/s off, most of all where the measured one is near zero."}, "notes": ["Spin–orbit coupling is left out, which can move the gradients at and beside Au and In. In our tests it moved some heavy elements' by next to nothing, and Bi's in Bi₂Se₃ by over half.", "The line was fitted to shifts from −1.47 to +2.45 mm/s, so one outside that range may be further off."], "caution": "Some of these results are doubtful; see the notes after them.", "values": {"sites": {"Au1": {"isomer_shift_mm_per_s": null, "quadrupole_splitting_mm_per_s": -0.82, "Vzz_1e21_V_per_m2": -7.71, "asymmetry": 0, "Vzz_axis": "along c"}, "Au2": {"isomer_shift_mm_per_s": null, "quadrupole_splitting_mm_per_s": 0.14}}}, "structure": {"cell": {"a": 4.587, "c": 11.493}, "sites": [["La", "2g", 0, 0.5, 0.2473], ["Ag", "1a", 0, 0, 0], ["Au", "1b", 0.5, 0.5, 0], ["Au", "2g", 0, 0.5, 0.6378], ["In", "1c", 0.5, 0.5, 0.5], ["In", "1d", 0, 0, 0.5], ["In", "2g", 0, 0.5, 0.8695]], "relaxed_in": "r²SCAN", "starting_structure": "a calculated one from the Alexandria database"}, "ground_state": {"method": "r²SCAN", "program": "dft", "energy_above_hull_meV_per_atom": 28, "magnetic_order": "none"}, "notes_on_the_results": {"notes": ["The parameters are for atoms at rest. Velocities are for the γ ray of 77.3 keV. The splitting has the sign of eQVzz, for the ground level's tabulated quadrupole moment Q of +547 mb (Stone, IAEA, INDC(NDS)-0833, 2021). A site's number counts its element's sites in the structure's order.", "At Au1 the isomer shift comes out as +3.04 mm/s.", "At Au2 the isomer shift comes out as +3.92 mm/s.", "At Au2, a coarser mesh of k-points changes the quadrupole splitting by 0.04 mm/s.", "So its gradient, in 10²¹ V/m², isn't given as a value: Vzz = +1.23 along c (towards a neighbouring In) and η = 0.66.", "By Löwdin's projections in the DFT code, Au1's d orbitals hold 9.65 electrons, and dxy + dx²−y² − (dxz + dyz)/2 − dz² is +0.02, with z along the axis of Vzz; Au2's d orbitals hold 9.60 electrons, and dxy + dx²−y² − (dxz + dyz)/2 − dz² is −0.01, with z along the axis of Vzz. These counts move charge from anions to cations, so they compare only between sites with like neighbours, and to about 0.03 electron. A positive imbalance makes Vzz more positive, but uneven p orbitals, which aren't counted, often outweigh it.", "The isomer shift is against a source in Pt, from the density at the nucleus by a straight line that is fitted to the measured shifts of 12 sites. It misses those by nearly a fifth of their range, so the shift isn't given as a value."]}, "run_times": {"this_property": ["r²SCAN single point with electric field gradients (10 atoms, 1,620 k-points): 2.5 min on 4 vCPUs (Intel Xeon).", "r²SCAN single point with electric field gradients on a coarser k-mesh as a check (10 atoms, 768 k-points): 99 s on 4 vCPUs (Intel Xeon).", "r²SCAN single point (10 atoms, 384 k-points): 53 s on 4 vCPUs (AMD EPYC).", "Together these used 20 vCPU-minutes."]}}